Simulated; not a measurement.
{"formula": "Sr8Rh3NbO16", "space_group": "I-42m", "property": "relaxed structure and formation energy", "method": {"name": "r²SCAN", "program": "dft", "known_error": "On oxides and halides in our tests, it missed measured formation enthalpies by 0.07 eV per atom and volumes by 1% on average. Its competing phases and elements may have used one too. Put on one zero, their energies agreed within 0.13 meV per atom in nine of ten, but about one magnetic run in fifty ended in another state."}, "notes": ["A learned potential took the relaxation's first steps, and DFT finished it. No distortion of lower symmetry was looked for, except any that an order of spins or orbitals brings, so the crystal may be unstable against one.", "The hull is built from a list of measured and predicted phases of these elements, in the same method. Most of those were relaxed by a learned potential and then loosely by DFT, which in a few left the potential's cell as it was.", "In our tests the cohesive energies of 22 transition metals missed by 0.4 eV per atom on average, and a compound carries its elements' errors in proportion.", "The states at the Fermi level are averaged over about 0.1 eV.", "A label such as Sr1 counts that element's sites, in the structure's order.", "The formation energy is relative to fcc Sr (ferromagnetic in r²SCAN, unlike the real metal; the moments lower that metal by about 8 meV per Sr atom), fcc Rh, bcc Nb and O₂ molecules.", "Without a U, r²SCAN can turn an insulating oxide or halide with moments into a metal.", "The calculation leaves out spin–orbit coupling, which is strong on Rh, and can change or remove the moments, and with them the order and any gap.", "r²SCAN can give a metal moments that are too large, or that the real one lacks, and can choose the wrong order."], "caution": "Some of these results are doubtful; see the notes after them.", "values": {"formation_energy_eV_per_atom": -2.504, "energy_above_hull_meV_per_atom": 2, "cohesive_energy_eV_per_atom": 5.45, "band_gap_eV": 0.0, "states_at_fermi_level_per_eV_per_atom": 0.23, "unenhanced_sommerfeld_coefficient_mJ_per_K2_per_mol_of_atoms": 0.53, "density_g_per_cm3": 5.8, "volume_Å3_per_atom": 13.88, "magnetic_order": "ferromagnetic", "kind_of_order_is_decided_in_this_method": false, "net_moment_μB_per_formula_unit": 1.99, "dimensions_of_bonding": 3, "is_polar": false, "nearest_neighbours_Å": {"Nb–O": 1.93, "Rh–O": 1.97, "Sr–O": 2.43}, "neighbours": {"Sr1 and Sr2": "9 O at 2.43 to 2.95 Å", "Sr3": "9 O (1 at 2.43, 4 at 2.73 and 4 at 2.76 Å)", "Rh1 and Rh2": "6 O at 1.97 to 2.08 Å [RhO₆ octahedron]", "Nb": "6 O (4 at 1.93 and 2 at 2.04 Å) [NbO₆ octahedron]", "O1 and O3": "1 Rh at 2.06 to 2.08 Å and 5 Sr (1 at 2.43 and 4 at 2.76 to 2.77 Å)", "O2": "1 Nb at 2.04 Å and 5 Sr (1 at 2.51 and 4 at 2.76 Å)", "O4": "2 Rh at 1.98 Å (161° apart) and 4 Sr (2 at 2.47 to 2.48 and 2 at 2.92 to 2.95 Å)", "O5": "1 Nb at 1.93 Å, 1 Rh at 1.97 Å (Nb–O–Rh 180°) and 4 Sr at 2.73 Å"}, "shortest_distances_of_other_pairs_Å": {"Sr–Rh": 3.32, "Sr–Nb": 3.35, "Sr–Sr": 3.72, "Rh–Rh": 3.9, "Rh–Nb": 3.9}, "lowest_mixture_of_other_formulas": [{"formula": "Sr2RhO4", "space_group": "I4_1/acd", "share_of_atoms": 0.5, "formation_energy_eV_per_atom": -2.217, "structure_is_from": "the Materials Project"}, {"formula": "Sr4RhNbO8", "space_group": "Cmmm", "share_of_atoms": 0.5, "formation_energy_eV_per_atom": -2.795, "structure_is_by_analogy": true}], "energy_above_that_mixture_meV_per_atom": 2}, "structure": {"cell": {"a": 5.513, "c": 25.577}, "sites": [["Sr", "4e", 0, 0, 0.1766], ["Sr", "4e", 0, 0, 0.3221], ["Sr", "8h", 0, 0.5, 0.0746], ["Rh", "2a", 0, 0, 0], ["Rh", "4d", 0, 0.5, 0.25], ["Nb", "2b", 0, 0, 0.5], ["O", "4e", 0, 0, 0.0814], ["O", "4e", 0, 0, 0.4203], ["O", "8h", 0, 0.5, 0.1695], ["O", "8i", 0.2091, 0.2091, 0.2498], ["O", "8i", 0.248, 0.248, 0.5]], "relaxed_in": "r²SCAN", "before_relaxation": {"source": "a guess, made by putting other elements into another crystal's structure, and relaxing or resizing it with learned potentials", "space_group": "I-4", "cell": {"a": 5.501, "c": 25.74}, "sites": [["Sr", "4e", 0, 0, 0.175], ["Sr", "4e", 0, 0, 0.325], ["Sr", "4f", 0, 0.5, 0.0733], ["Sr", "4f", 0, 0.5, 0.5717], ["Rh", "2a", 0, 0, 0], ["Rh", "2b", 0, 0, 0.5], ["Rh", "2c", 0, 0.5, 0.25], ["Nb", "2d", 0, 0.5, 0.75], ["O", "4e", 0, 0, 0.0805], ["O", "4e", 0, 0, 0.4195], ["O", "4f", 0, 0.5, 0.169], ["O", "4f", 0, 0.5, 0.6708], ["O", "8g", 0.2057, 0.2943, 0.0004], ["O", "8g", 0.2287, 0.2326, 0.75]]}}, "notes_on_the_results": {"notes": ["The crystal's relaxation began in space group I-4 with 28 atoms in the primitive cell, and ended within 0.03 Å of the higher symmetry of space group I-42m.", "Through its 9 O, Sr1 shares faces with 5 Sr and 4 Rh, edges with 4 Sr, and corners with 8 Sr and 1 Rh. Through its 9 O, Sr2 shares faces with 5 Sr and 4 Rh, edges with 4 Sr, and corners with 8 Sr and 1 Nb. Through its 9 O, Sr3 shares faces with 5 Sr, 2 Rh and 2 Nb, edges with 4 Sr, and corners with 8 Sr and 1 Rh. Through its 6 O, Rh1 shares faces with 8 Sr, and corners with 2 Sr and 4 Nb. Through its 6 O, Rh2 shares faces with 8 Sr, and corners with 2 Sr and 4 Rh (Rh–O–Rh 161°). Through its 6 O, Nb shares faces with 8 Sr, and corners with 2 Sr and 4 Rh.", "No other structure of this formula was found to lie lower.", "The magnetic order is undecided, since the lowest states are too close to rank with confidence.", "The Rh ions lie on a symmetry axis and, by a rough count from the net moment, may have their d level partly filled. Uniform strains that split it led to no clearly lower state, but no run started from a Jahn–Teller distortion that alternates from ion to ion. So r²SCAN could have missed a gap that needs such a distortion, or an order of the orbitals or charges."]}, "run_times": {"relaxation_and_ground_state": ["The learned potential PET-MAD, first guess at the structure, which DFT may not use (28 atoms): 13 s on 4 vCPUs (Intel Xeon).", "r²SCAN single point, 2 runs (28 atoms): 31 s (72 k-points, light settings) and 49 s (25 k-points, spin-polarised) on 4 vCPUs (AMD EPYC).", "r²SCAN single point, 12 runs (spin-polarised, light settings): from 17 s (28 atoms, 72 k-points) to 14 min (112 atoms, 72 k-points) on 16 vCPUs (AMD EPYC), summing to 19 min.", "r²SCAN single point (112 atoms, 128 k-points, spin-polarised): 16 min on 32 vCPUs (AMD EPYC).", "r²SCAN relaxation, 8 runs: from 49 s (28 atoms, 100 k-points, 7 steps) to 6.8 min (56 atoms, 256 k-points, spin-polarised, 3 steps) on 16 vCPUs (AMD EPYC), summing to 24 min.", "r²SCAN relaxation (56 atoms, 256 k-points, spin-polarised, 3 steps): 7.7 min on 32 vCPUs (AMD EPYC).", "r²SCAN single point, 7 runs (spin-polarised, light settings): from 41 s (28 atoms, 72 k-points) to 14 min (56 atoms, 36 k-points) on 16 vCPUs (AMD EPYC), summing to 24 min.", "r²SCAN relaxation, unfinished (112 atoms, 45 k-points, spin-polarised): 9.3 h on 16 vCPUs (AMD EPYC).", "r²SCAN single point with band energies, 2 runs (28 atoms, 512 k-points, spin-polarised): 2.5 min (bands at 9 k-points) and 3.4 min (bands at 94 k-points) on 16 vCPUs (AMD EPYC).", "Together these used 181 vCPU-hours."]}}